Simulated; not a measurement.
{"film": "Ir", "face": "Ir(100)", "precursor": "Ir(EtCp)(cod)", "co_reactants": ["O2", "H2"], "abbreviations": {"EtCpH": "1-ethylcyclopentadiene, C7H10", "EtCp": "ethylcyclopentadienyl, C7H9", "cod": "1,5-cyclooctadiene, C8H12"}, "about": "A calculated cycle of thermal atomic layer deposition (ALD), in growth on one face of the film itself, so it says nothing of nucleation on another material. Its values are calculated, and use a measurement only where they say so. The precursor and the process may never have been tried, and volatility wasn't calculated. * marks an adsorbed species, (g) a gas and (s) a solid. Formulas show which atoms are joined, and no multiple bonds.", "caveat": "In rev-vdW-DF2's tests of this slab with Cl, CO and an adatom, a finer k-mesh than the energies' moved an energy of adsorption by up to 0.009 eV (0.5%), a wider cell (where the site was the same) by 0.02 eV (0.9%), and more held layers by 0.06 eV (3.3%), where the percentages are of those energies' mean size. This face is as it was cut. A real clean Ir(100) takes on a denser, nearly hexagonal top layer, which many adsorbates undo, and which wasn't calculated.", "series": ["Thermal ALD on Ir(100) with O2 and then H2, in which the metal's precursor changes", "Thermal ALD on Ir(100) from Ir(EtCp)(cod), in which the co-reactant changes", "Thermal ALD from Ir(EtCp)(cod) and O2 and then H2, in which the film or its face changes"], "conditions": "Ir(EtCp)(cod) at 10 Pa for 2 s, then O2 at 100 Pa for 10 s, then H2 at 100 Pa for 10 s, each followed by 5 s in vacuum.", "method": {"slab": "The slab was cut from the crystal at rev-vdW-DF2's lattice (a = 3.859 Å), and is 7.7 Å thick, with its lowest 60% of atoms held. In rev-vdW-DF2 its surface energy is 22% above that of the lowest face that was tried, (111).", "dft": "Plane-wave PAW DFT in our DFT code. Each adsorbed fragment and each step was calculated alone on a slab about 11 to 14 Å wide. Learned potentials proposed poses and paths, and rev-vdW-DF2 gave the structures and the adsorbates' harmonic vibrations. r²SCAN+rVV10, optB88-vdW and RPBE are single points on those. optB88-vdW is close kin to rev-vdW-DF2, so their agreement shows little. RPBE has no dispersion, and can leave a molecule unbound on those structures, which acts as a false barrier to its landing, so its kinetics means little for bulky precursors.", "network": "The steps were listed by rule: the loss of each ligand, the scissions of small fragments, chosen transfers of H and of ligands, and the ways to volatile products. A step outside that list may be faster. A metal complex or silane that any of our cycles doses is taken only in the pose in which it lands, even where a step makes it on the face. Some have a form that is lower by 0.2 to about 2 eV, so such a step can be far too slow. A larger ligand breaks down only by the one or two routes that a rough search with the learned potential PET-MAD found easiest, and takes H in one order. That choice matters: for one Ru precursor, adding other cycles' carbon fragments cut the growth 7 to 600 times, and the precursor's own deposition thousands of times.", "rates": "Harmonic transition-state theory, on the adsorbates' own modes less a saddle's lowest, with those under 50 cm⁻¹ raised to that, and ideal gases with their full entropy. There's no tunnelling, and equivalent paths count once. Diffusion and a molecule's landing in its adsorbed state are assumed to have no barrier. An atom joins or leaves a solid, with no barrier, as a bare adatom. On a flat face a lone one usually lies well above the solid, so the last ligand may leave more easily at a real step or island. A metal atom can also do so with one of the face's O, as at a kink, and in a further run with one halogen. Either can give etching, which may or may not be real. Where DFT's layers of a compound film's own elements, or of Al or Zn, gather into islands, atoms also pass straight between those and the solids, which can speed etching as well as growth, though a step's values are a lone adatom's. Other atoms first have to leave theirs.", "simulation": "Our own mean-field rate equations, with 15 sites a nm² and nothing fitted to measurements, ran from the clean face for up to 100 cycles. Residues can go on building up for thousands, so even a growth that isn't marked as still changing may later fall, or stop. By-products never return, one with a metal, Si or B but no C or H leaves no faster than its vapour pressure in that functional allows (where it isn't also a reactant, and the calculated solids and 100 Pa of O2 can make it up; RPBE's is often many powers of ten above the others', and can give false etching), and the face keeps its structure. In a cycle, residues stay on top and block the face, and a solid that their chemical potentials favour is only noted. The precursor was also run by itself, on the steps that all its cycles on this face share, and once more with its metal's carbides, nitrides, oxides and phosphides free to grow and one atomic layer of the film within reach. Any carbon of its own can also become graphite, with no barrier, in a third such run, and in no other. In those three its own O, and its N except on a nitride, are crowded as its other fragments are. No other solid has a surface of its own, so the model can miss the growth of an oxide that ends a real window. The cycles ended sooner only where they repeated exactly, or were very slow to integrate. Any others are marked as still changing if their deposit varied by over 5% plus 0.005 atoms a nm² in the last 30, unless they swing. A swing's mean can depend on the time steps. Bare foreign adatoms that are under 1e-20 a site name no solid, unless the face also holds islands of them, or bare carbon chains.", "crowding": "A fragment's binding weakens as in DFT's layers of it, or of one with the same two or more atoms other than H, and steeply beyond the densest, which a small cell can make too sharp for a large ligand. Any other, and NH3, is raised by the layer's spreading pressure times its van der Waals footprint, and if it's volatile by at most its binding. Any attraction in DFT's layers is left out, unless single atoms gather into islands. A gas with a calculated vapour pressure counts as volatile above 1e-4 Pa, a sharp switch that can itself start or stop the growth. Only this cycle's own layers lend their curves, so another cycle on this face may crowd the same fragment differently. A molecule that may lie on top of the layer takes almost no room, so one that evaporates slowly can pile up past a layer. A metal complex's saddle is raised as its reactants are, and any other by the mean of its two sides. There are no hydrogen bonds between unlike species, so NH3 and H2O are hindered too much. In 5678 of our rev-vdW-DF2 calculations of a fragment or a saddle in a layer of another, made after this rule was chosen, the mean rise was 0.52 eV, and 0.80 eV by this rule, whose mean error was 0.50 eV (77% of the rises' mean size). 40% of those layers were of O, CO, Cl or F, and 75% on pure metals. A full layer can jam, since a step's products need their whole size in it, which can give a false lack of growth. Growth can be very sensitive to those sizes: making one residue 7% smaller cut one cycle's a hundredfold, and giving fragments that differ only in H their own sizes, in place of one, moved some onsets by over 200 K, in several functionals alike. The model also assumes that H crowds only H, that bare metal atoms crowd only each other, that a co-reactant's own O, N, halogen, Si, B, Al or Zn species crowd only each other (but for O beside a halide or oxide precursor), and that all the rest crowd each other. In DFT's layers those groups do crowd each other. The assumption stands in for a real layer's defects and for reactions on top of it, so the groups' amounts can add up to more than a real face holds. One further run has a single group. Where a layer was calculated in two cells, and its lone fragment binds more strongly in the wider one than in the narrower, that gain is left out, as is any smaller repulsion."}, "checks_against_measurements": ["This model missed our pass mark against published processes (70% of each outcome right, and temperatures within 50 K, better than guessing their median and 75% in order). So did an earlier version, whose cases guided its changes. It ran at its own doses, on flat faces, and is fitted to no case, but wasn't built blind to any. Growth counted, self-limited or not, at any temperature that the paper tried, unless one foreign solid stayed favoured. The figures are rev-vdW-DF2's. Its new cases are too few for a pass. Of 6 processes that grew the metal, it grew it in 3, but all of those are just old cases with one more dose. In 6 that grew an oxide or a nitride, it grew no metal, but nothing else either. For 7 precursors, its temperatures of decomposition were a mean 219 K from the published ones (42% of the absolute temperature; +162 K with its sign), or 120 K (23%; +40 K) if their carbon can become graphite, against 85 K for guessing their median. Many of the published ones are only upper bounds, and one is disputed. On the old cases, which are no test of the changes, it grew the metal in 19 of the 24 that did (RPBE in 4, and rev-vdW-DF2 in 2 if every adsorbate crowds every other), and wrongly in 3 of the 11 that didn't. It was off by 78 K (16%; +58 K) in 18 lowest reported temperatures of growth, against 47 K for guessing, and by 267 K (50%; +255 K) in 8 of decomposition, or 126 K (24%; +37 K) with graphite, against 86 K. Temperatures outside 50 to 650 °C count as those ends, and without graphite 9 of the 15 precursors didn't decompose below 650 °C. Most of the processes that grew the metal burn the ligands of Ru, Rh or Ir, and none confirms the model's growth from a chloride, or of a silicide or an aluminide.", "The model also missed our pass mark on published processes for Co, Cu, Ni, Pt, W and four nitrides, with no silicide or aluminide among them. They were listed beforehand, but the model was then changed after runs on closely related cycles, and a few weren't calculated. In rev-vdW-DF2 it grew the metal in 13 of 15 that did (7 if every adsorbate crowds every other, and 4 in RPBE), though two of those were only a Cu precursor's own decomposition. The count stayed at 13 until more of nitrogen's steps were added, which made it 14, but that came after these results had been seen, so the gain is no test. It grew the metal in just 2 of 12 more that had been set aside as poorer tests. It grew a conducting nitride in 2 of 10 that did, and only from 450 °C. Of 28 that gave an oxide, another nitride or nothing, it wrongly grew the conductor in 11 (4 with that crowding), and nothing in 14. With O₂ or O₃ as the only co-reactant, all 12 processes of Co, Cu, Ni and W really gave oxides, but it gave the metal in 7. It was off by a mean 122 K (23% of the absolute temperature; +89 K with its sign) in 11 lowest reported temperatures of growth, most of all on the nitrides, against 79 K for guessing their median. In 11 temperatures of decomposition, many only bounds and none on Cu or Ni, it was off by 264 K (51%; +264 K), or 135 K (26%; +84 K) with graphite, against 66 K. Those figures count as 650 °C the 2 that didn't grow below that, and the 7 that didn't decompose (1 with graphite).", "Against the tabulated enthalpies of 26 whole reactions of 12 precursors (halides, carbonyls and RuO₄), for each molecule of precursor, the mean absolute error was 1.57 eV (47% of the mean size) in rev-vdW-DF2, 1.59 (47%) in r²SCAN+rVV10, 1.94 (57%) in optB88-vdW and 1.76 (52%) in RPBE. Every one was too far uphill in every method, so the methods' spread doesn't show this error. VASP repeated three of them in all but RPBE, and was a further 0.05 to 0.36 eV uphill (2% to 13% of the error). In rev-vdW-DF2, 93 differences between them of over 0.3 eV (5.1 on average) were 15% off, and 95% had the right sign. So rev-vdW-DF2 missed our pass mark (0.5 eV and 15%). For 3 that burn two precursors' ligands, the mean absolute error was 5.53 eV (8.9% of the mean size) in rev-vdW-DF2, 4.46 (7.1%) in r²SCAN+rVV10, 5.67 (9.1%) in optB88-vdW and 4.88 (7.8%) in RPBE. So rev-vdW-DF2 missed our pass mark (the same).", "Against 15 barriers of small molecules on Ru, Rh, Ir and NiAl, derived from measurements (three are those of functionals that match molecular beams, one of them RPBE), the mean absolute error was 0.41 eV (46% of the mean size) in rev-vdW-DF2, 0.50 (55%) in r²SCAN+rVV10, 0.35 (39%) in optB88-vdW and 0.16 (18%) in RPBE. On average rev-vdW-DF2 put the 7 from the gas 0.56 eV (77%) too low, the 5 splittings on the surface 0.29 eV (31%) too low and the 3 recombinations 0.28 eV (22%) too high. In rev-vdW-DF2, 29 differences between them of over 0.2 eV (0.87 on average) were 58% off, and 86% had the right sign. So rev-vdW-DF2 missed our pass mark (0.2 eV and 25%, with differences under 50% off and 85% right in sign). RPBE met it. Trends between faces are barely tested. No measured case had a halogen, a precursor or a large ligand, or was on Mo or a silicide.", "Against 9 binding energies of H, O and small molecules on Ru, Rh and Ir, derived from measurements, the mean absolute error was 0.33 eV (29% of the mean size) in rev-vdW-DF2, 0.49 (43%) in r²SCAN+rVV10, 0.33 (29%) in optB88-vdW and 0.29 (25%) in RPBE. In rev-vdW-DF2, all of them were too strong. RPBE's error is mostly that of NH₃ and two alkanes, which it binds too weakly or not at all. In rev-vdW-DF2, 7 differences between them of over 0.2 eV (0.61 on average) were 25% off, and 100% had the right sign. So rev-vdW-DF2 missed our pass mark (0.2 eV and 25%, with differences under 50% off and 85% right in sign). Trends between faces are barely tested. No measured case had a halogen, a precursor or a large ligand, or was on Mo or a compound."], "this_network": {"fragments": 169, "steps": {"with a saddle": 272, "with no saddle on their lowest proposed path": 4, "with an estimated top": 9, "dropped, since a fragment of theirs falls apart by itself": 1, "left out for want of a value": 1}, "layers": 12, "left_out": ["C2H5* → CH3* + CH2*"]}, "how_steps_are_given": "Each functional's list is the reaction energy and the barrier (electronic, in eV), and log10 of the rate constant per second at 200, 300 and 400 °C. All are for the bare face, and count from reactants that lie apart, so crowding changes them. A rate is the constant times each reactant's coverage, and a landing's is for one site at its dose's pressure. The bonds and the prefactor are rev-vdW-DF2's, and the prefactor goes with the electronic barrier at 300 °C. The lists of fastest steps rank only scissions, chosen transfers and desorption, and not additions or most other reverse steps, which may be faster.", "cycle": {"simulation": "rev-vdW-DF2's at 275 °C", "outcome": "self-limited growth", "its last cycle's balance for each Ir atom, to two figures, without traces but with side reactions, which an endless supply of gas can make huge": "Ir(EtCp)(cod)(g) + 2.4 H2(g) + 22 O2(g) → Ir(s) + 15 CO2(g) + 13 H2O(g)", "route": "One closed route along that cycle's net flows, for one unit of Ir. Others run beside it, so its net reaction needn't be the balance. On balance this route takes up no H2.", "net": {"reaction": "Ir(EtCp)(cod)(g) + 81/4 O2(g) → Ir(s) + 15 CO2(g) + 21/2 H2O(g)", "electronic energy, and free energy at 200, 300 and 400 °C with each gas at 1 bar, in eV": {"rev-vdW-DF2": [-83.87, -86.2, -86.78, -87.37], "r²SCAN+rVV10": [-83.01, -85.35, -85.93, -86.52], "optB88-vdW": [-83.89, -86.22, -86.8, -87.39], "RPBE": [-83.01, -85.35, -85.93, -86.52]}, "agreement": "The functionals agree on the sign at 300 °C, where they differ by up to 0.87 eV, or 1% of its mean size.", "by_other_methods": {"about": "Enthalpy at 298 K, partly from measurement. The gases and the solid's free atoms are in each method, in Gaussians, with rev-vdW-DF2's vibrations. The atoms condense by their elements' measured enthalpies of sublimation (CRC Handbook, 2000), and a compound forms from its elements in rev-vdW-DF2. It has no spin–orbit coupling, whose lowering of a heavy atom would put deposition further downhill. No rate or simulation uses it. Against the tabulated enthalpies of 12 reductions of gaseous halides and oxides by H₂, the mean absolute error was 0.46 eV (20% of the mean size) in ωB97M-V, 0.55 (23%) in ωB97M(2) and 0.35 (15%) in CCSD(T). So ωB97M-V missed our pass mark (0.5 eV and 15%). On the 26 reactions by which the slabs' methods were checked, the mean absolute error was 0.72 eV (21% of the mean size) in ωB97M-V, 0.85 (25%) in ωB97M(2) and 0.32 (9.4%) in CCSD(T). On the 3 that burn ligands, the mean absolute error was 1.68 eV (2.7% of the mean size) in ωB97M-V, 1.68 (2.7%) in ωB97M(2) and 0.32 (2.1%) in CCSD(T) (on the 1 that gave a value). No scored case had Rh or Ir.", "enthalpy_at_25_°C_eV": {"CCSD(T)": -88.47, "ωB97M-V": -87.02, "ωB97M(2)": -86.63}}}, "doses": [{"dose": "Ir(EtCp)(cod)", "sum": "Ir(EtCp)(cod)(g) → Ir(s) + CCHCHCCCHCHC* + CCHCHCC* + 1/2 CCHCHC* + 7 H2(g)", "steps": [{"step": "Ir(EtCp)(cod)(g) → Ir(EtCp)(cod)*", "rev-vdW-DF2": [-1.81, 0.0, 3.6, 3.6, 3.5], "r²SCAN+rVV10": [-2.23, 0.0, 3.6, 3.6, 3.5], "optB88-vdW": [-1.83, 0.0, 3.6, 3.6, 3.5], "RPBE": [0.14, 0.14, -3.3, -2.9, -2.7]}, {"step": "Ir(EtCp)(cod)* → Ir(cod)* + (EtCp)*", "note": "Its top is the highest of several saddles.", "rev-vdW-DF2": [-3.97, 0.15, 11.4, 11.6, 11.8], "r²SCAN+rVV10": [-4.26, 0.09, 12.0, 12.1, 12.2], "optB88-vdW": [-3.9, 0.2, 10.8, 11.1, 11.4], "RPBE": [-3.39, 0.26, 10.3, 10.7, 11.0], "bonds_at_the_saddle": "Ir–C 2.30 Å", "log10_prefactor": 12.9}, {"step": "Ir(cod)* → Ir(cyclo[CCH2CH2CHCHCH2CH2CH])* + H*", "rev-vdW-DF2": [-0.24, 0.55, 8.3, 9.1, 9.6], "r²SCAN+rVV10": [-0.46, 0.46, 9.3, 9.9, 10.3], "optB88-vdW": [-0.04, 0.7, 6.7, 7.7, 8.4], "RPBE": [0.33, 0.92, 4.4, 5.8, 6.8], "bonds_at_the_saddle": "C–H 1.43 Å", "log10_prefactor": 13.9}, {"step": "Ir(cyclo[CCH2CH2CHCHCH2CH2CH])* → Ir* + cyclo[CCH2CH2CHCHCH2CH2CH]*", "note": "In DFT further bonds parted beyond its top.", "rev-vdW-DF2": [0.47, 2.0, 3.9, 5.3], "r²SCAN+rVV10": [0.46, 1.11, 2.6, 4.5, 5.7], "optB88-vdW": [0.44, 1.26, 1.0, 3.1, 4.6], "RPBE": [0.76, 1.67, -3.3, -0.5, 1.6], "bonds_at_the_saddle": "Ir–C 2.31 Å", "log10_prefactor": 14.2}, {"step": "cyclo[CCH2CH2CHCHCH2CH2CH]* → cyclo[CCCH2CH2CHCHCH2CH2]* + H*", "rev-vdW-DF2": [-0.8, 0.12, 12.7, 12.8, 12.8], "r²SCAN+rVV10": [-0.87, 0.08, 13.0, 13.0, 13.1], "optB88-vdW": [-0.7, 0.16, 12.2, 12.4, 12.5], "RPBE": [-0.66, 0.16, 12.2, 12.3, 12.5], "bonds_at_the_saddle": "C–H 1.45 Å", "log10_prefactor": 13.8}, {"step": "cyclo[CCCH2CH2CHCHCH2CH2]* → cyclo[CCCH2CH2CCHCH2CH2]* + H*", "rev-vdW-DF2": [-0.44, 0.19, 11.9, 12.1, 12.3], "r²SCAN+rVV10": [-0.63, 0.16, 12.3, 12.4, 12.5], "optB88-vdW": [-0.42, 0.26, 11.2, 11.6, 11.8], "RPBE": [-0.45, 0.26, 11.2, 11.5, 11.8], "bonds_at_the_saddle": "C–H 1.53 Å", "log10_prefactor": 13.8}, {"step": "cyclo[CCCH2CH2CCHCH2CH2]* → cyclo[CCCH2CH2CCCH2CH2]* + H*", "rev-vdW-DF2": [-0.57, 0.11, 12.9, 12.9, 12.9], "r²SCAN+rVV10": [-0.53, 0.2, 11.9, 12.1, 12.2], "optB88-vdW": [-0.5, 0.18, 12.1, 12.2, 12.4], "RPBE": [-0.44, 0.22, 11.7, 11.9, 12.1], "bonds_at_the_saddle": "C–H 1.46 Å", "log10_prefactor": 13.9}, {"step": "cyclo[CCCH2CH2CCCH2CH2]* → cyclo[CCCH2CH2CCCH2CH]* + H*", "rev-vdW-DF2": [-0.18, 0.83, 6.0, 7.3, 8.2], "r²SCAN+rVV10": [-0.3, 0.66, 7.8, 8.8, 9.4], "optB88-vdW": [-0.1, 0.91, 5.2, 6.6, 7.6], "RPBE": [-0.09, 0.88, 5.4, 6.8, 7.8], "bonds_at_the_saddle": "C–H 1.55 Å", "log10_prefactor": 14.6}, {"step": "cyclo[CCCH2CH2CCCH2CH]* → cyclo[CCCH2CH2CCCHCH]* + H*", "rev-vdW-DF2": [-0.14, 1.13, 3.8, 5.6, 6.9], "r²SCAN+rVV10": [-0.26, 1.06, 4.6, 6.3, 7.5], "optB88-vdW": [-0.09, 3.3, 5.2, 6.6], "RPBE": [-0.09, 1.17, 3.4, 5.3, 6.6], "bonds_at_the_saddle": "C–H 1.55 Å", "log10_prefactor": 15.6}, {"step": "cyclo[CCCH2CH2CCCHCH]* → cyclo[CCCH2CHCCCHCH]* + H*", "rev-vdW-DF2": [-0.08, 0.92, 4.6, 6.1, 7.1], "r²SCAN+rVV10": [-0.2, 0.89, 4.9, 6.3, 7.3], "optB88-vdW": [0.0, 1.01, 3.6, 5.3, 6.4], "RPBE": [0.04, 1.05, 3.3, 5.0, 6.2], "bonds_at_the_saddle": "C–H 1.35 Å", "log10_prefactor": 14.2}, {"step": "(EtCp)* → cyclo[C(CH2CH2)CHCHCHCH]* + H*", "rev-vdW-DF2": [-0.48, 0.44, 8.6, 9.1, 9.6], "r²SCAN+rVV10": [-0.63, 0.37, 9.4, 9.8, 10.1], "optB88-vdW": [-0.4, 0.55, 7.5, 8.2, 8.8], "RPBE": [-0.1, 0.78, 5.0, 6.2, 7.0], "bonds_at_the_saddle": "C–H 1.44 Å", "log10_prefactor": 13.0}, {"step": "cyclo[C(CH2CH2)CHCHCHCH]* → cyclo[C(CH2CH)CHCHCHCH]* + H*", "rev-vdW-DF2": [-0.5, 0.14, 12.5, 12.6, 12.6], "r²SCAN+rVV10": [-0.61, 0.08, 13.0, 13.1, 13.0], "optB88-vdW": [-0.41, 0.22, 11.6, 11.8, 12.0], "RPBE": [-0.41, 0.21, 11.7, 11.9, 12.1], "bonds_at_the_saddle": "C–H 1.50 Å", "log10_prefactor": 13.8}, {"step": "cyclo[CCCH2CHCCCHCH]* → CCH2CHCCCHCHC*", "rev-vdW-DF2": [-0.76, 1.25, 1.0, 3.2, 4.8], "r²SCAN+rVV10": [-0.9, 1.35, -0.1, 2.3, 4.0], "optB88-vdW": [-0.79, 1.19, 1.7, 3.8, 5.3], "RPBE": [-0.77, 1.22, 1.3, 3.5, 5.1], "bonds_at_the_saddle": "C–C 2.02 Å", "log10_prefactor": 14.2}, {"step": "cyclo[C(CH2CH)CHCHCHCH]* → cyclo[C(CH2C)CHCHCHCH]* + H*", "rev-vdW-DF2": [-0.14, 0.67, 7.3, 8.3, 9.1], "r²SCAN+rVV10": [-0.25, 0.63, 7.6, 8.6, 9.3], "optB88-vdW": [-0.1, 0.72, 6.7, 7.8, 8.7], "RPBE": [-0.1, 0.71, 6.8, 7.9, 8.7], "bonds_at_the_saddle": "C–H 1.41 Å", "log10_prefactor": 14.1}, {"step": "cyclo[C(CH2C)CHCHCHCH]* → CHCHCHCHCCH2C*", "rev-vdW-DF2": [0.38, 1.09, 1.7, 3.7, 5.1], "r²SCAN+rVV10": [0.2, 1.07, 1.9, 3.9, 5.2], "optB88-vdW": [0.49, 1.14, 1.2, 3.2, 4.7], "RPBE": [0.51, 1.13, 1.3, 3.3, 4.7], "bonds_at_the_saddle": "C–C 1.97 Å", "log10_prefactor": 13.3}, {"step": "CCH2CHCCCHCHC* → CCHCHCCCHCHC* + H*", "rev-vdW-DF2": [-0.18, 0.79, 6.2, 7.4, 8.3], "r²SCAN+rVV10": [-0.28, 0.78, 6.3, 7.5, 8.4], "optB88-vdW": [-0.1, 0.87, 5.3, 6.7, 7.7], "RPBE": [-0.06, 0.89, 5.1, 6.5, 7.5], "bonds_at_the_saddle": "C–H 1.47 Å", "log10_prefactor": 14.4}, {"step": "CHCHCHCHCCH2C* → CHCCHCHCCH2C* + H*", "rev-vdW-DF2": [-0.67, 0.13, 11.7, 11.9, 12.1], "r²SCAN+rVV10": [-0.7, 0.17, 11.3, 11.6, 11.7], "optB88-vdW": [-0.69, 0.12, 11.7, 11.9, 12.1], "RPBE": [-0.7, 0.09, 12.1, 12.2, 12.3], "bonds_at_the_saddle": "C–H 1.35 Å", "log10_prefactor": 13.0}, {"step": "CHCCHCHCCH2C* → CCH2CCHCHCC* + H*", "rev-vdW-DF2": [0.28, 0.98, 4.0, 5.6, 6.8], "r²SCAN+rVV10": [0.19, 0.97, 4.2, 5.8, 6.9], "optB88-vdW": [0.33, 1.04, 3.4, 5.1, 6.4], "RPBE": [0.34, 1.04, 3.4, 5.1, 6.4], "bonds_at_the_saddle": "C–H 1.52 Å", "log10_prefactor": 14.3}, {"step": "CCH2CCHCHCC* → CCHCHCC* + CH2C*", "rev-vdW-DF2": [0.28, 1.17, 2.2, 4.2, 5.7], "r²SCAN+rVV10": [0.21, 1.24, 1.4, 3.6, 5.2], "optB88-vdW": [0.33, 1.11, 2.7, 4.7, 6.1], "RPBE": [0.22, 1.1, 2.9, 4.9, 6.2], "bonds_at_the_saddle": "C–C 2.54 Å", "log10_prefactor": 14.5}, {"step": "CH2C* → CHC* + H*", "rev-vdW-DF2": [-0.34, 0.41, 9.7, 10.2, 10.6], "r²SCAN+rVV10": [-0.43, 0.37, 10.1, 10.6, 10.9], "optB88-vdW": [-0.3, 0.44, 9.3, 9.9, 10.4], "RPBE": [-0.23, 0.5, 8.7, 9.5, 10.0], "bonds_at_the_saddle": "C–H 1.44 Å", "log10_prefactor": 13.8}, {"step": "2 CHC* → CCHCHC*", "times": "1/2", "rev-vdW-DF2": [0.29, 1.6, -4.2, -1.2, 0.9], "r²SCAN+rVV10": [0.35, 1.71, -5.4, -2.2, 0.0], "optB88-vdW": [0.3, 1.59, -4.2, -1.2, 0.9], "RPBE": [0.27, 1.64, -4.6, -1.6, 0.6], "bonds_at_the_saddle": "C–C 2.00 Å", "log10_prefactor": 12.8}, {"step": "2 H* → H2*, with no saddle by assumption", "times": "7", "note": "Many starts of H2* fell apart as they relaxed on the learned potential PET-MAD, so the simulation lets it split and rejoin with no saddle, beside any path that has one. DFT didn't test that.", "reaction_energy_eV": {"rev-vdW-DF2": 1.24, "r²SCAN+rVV10": 1.51, "optB88-vdW": 1.13, "RPBE": 1.04}}, {"step": "H2* → H2(g)", "times": "7", "rev-vdW-DF2": [0.05, 0.05, 11.7, 11.6, 11.6], "r²SCAN+rVV10": [0.07, 0.07, 11.5, 11.5, 11.4], "optB88-vdW": [0.06, 0.06, 11.5, 11.5, 11.5], "RPBE": [-0.03, 0.0, 12.6, 12.3, 12.2], "log10_prefactor": 12.1}, {"step": "Ir* → Ir(s)", "reaction_energy_eV": {"rev-vdW-DF2": -0.85, "r²SCAN+rVV10": -0.91, "optB88-vdW": -0.74, "RPBE": -0.7}}]}, {"dose": "O2", "sum": "CCHCHCCCHCHC* + CCHCHCC* + 1/2 CCHCHC* + 81/4 O2(g) → 15 CO2(g) + 7/2 H2O(g) + 7 O*", "steps": [{"step": "CCHCHCCCHCHC* → CHCHCCCHCHC* + C*", "rev-vdW-DF2": [-0.45, 1.45, -1.2, 1.4, 3.2], "r²SCAN+rVV10": [-0.53, 1.59, -2.7, 0.2, 2.2], "optB88-vdW": [-0.36, 1.48, -1.5, 1.2, 3.0], "RPBE": [-0.43, 1.39, -0.5, 2.0, 3.7], "bonds_at_the_saddle": "C–C 2.02 Å", "log10_prefactor": 14.2}, {"step": "CHCHCCCHCHC* → CCHCHCC* + C2H2*", "rev-vdW-DF2": [-0.05, 1.35, -0.7, 1.7, 3.4], "r²SCAN+rVV10": [-0.14, 1.39, -1.1, 1.4, 3.2], "optB88-vdW": [-0.06, 1.36, -0.9, 1.6, 3.3], "RPBE": [-0.1, 1.36, -0.9, 1.6, 3.3], "bonds_at_the_saddle": "C–C 2.02 Å", "log10_prefactor": 13.6}, {"step": "CCHCHCC* → CCHCHC* + C*", "times": "2", "rev-vdW-DF2": [-0.43, 1.38, -0.4, 2.0, 3.8], "r²SCAN+rVV10": [-0.5, 1.5, -1.7, 1.0, 2.9], "optB88-vdW": [-0.3, 1.49, -1.6, 1.1, 3.0], "RPBE": [-0.45, 1.35, -0.1, 2.3, 4.0], "bonds_at_the_saddle": "C–C 1.87 Å", "log10_prefactor": 14.2}, {"step": "O2(g) → O2*", "times": "81/4", "rev-vdW-DF2": [-2.0, 0.0, 5.2, 5.1, 5.1], "r²SCAN+rVV10": [-1.94, 0.0, 5.2, 5.1, 5.1], "optB88-vdW": [-2.02, 0.0, 5.2, 5.1, 5.1], "RPBE": [-1.32, 0.0, 5.2, 5.1, 5.1]}, {"step": "O2* → 2 O*, with no saddle by assumption", "times": "81/4", "note": "Many starts of O2* fell apart as they relaxed on the learned potential PET-MAD, so the simulation lets it split and rejoin with no saddle, beside any path that has one. DFT didn't test that.", "reaction_energy_eV": {"rev-vdW-DF2": -2.23, "r²SCAN+rVV10": -2.42, "optB88-vdW": -2.26, "RPBE": -2.06}}, {"step": "CCHCHC* + O* → CCHCHCO*", "times": "5/2", "rev-vdW-DF2": [-0.09, 1.01, 1.8, 3.6, 4.9], "r²SCAN+rVV10": [0.03, 1.08, 1.0, 3.0, 4.4], "optB88-vdW": [-0.21, 0.92, 2.7, 4.4, 5.6], "RPBE": [-0.31, 1.05, 1.4, 3.3, 4.7], "bonds_at_the_saddle": "C–O 2.13 Å", "log10_prefactor": 12.5}, {"step": "CCHCHCO* → CHCHC* + CO*", "times": "5/2", "rev-vdW-DF2": [-0.69, 0.79, 5.3, 6.8, 7.8], "r²SCAN+rVV10": [-0.83, 0.75, 5.7, 7.1, 8.0], "optB88-vdW": [-0.7, 0.82, 5.0, 6.5, 7.5], "RPBE": [-0.8, 0.77, 5.5, 6.9, 7.9], "bonds_at_the_saddle": "C–C 1.65 Å", "log10_prefactor": 13.7}, {"step": "CHCHC* + O* → CHCHCO*", "times": "5/2", "rev-vdW-DF2": [-0.12, 0.76, 4.9, 6.2, 7.2], "r²SCAN+rVV10": [-0.05, 0.88, 3.6, 5.2, 6.3], "optB88-vdW": [-0.09, 0.78, 4.6, 6.0, 7.0], "RPBE": [-0.29, 0.82, 4.2, 5.7, 6.8], "bonds_at_the_saddle": "C–O 2.00 Å", "log10_prefactor": 12.9}, {"step": "CHCHCO* → C2H2* + CO*", "times": "5/2", "rev-vdW-DF2": [-1.49, 0.05, 12.3, 12.4, 12.5], "r²SCAN+rVV10": [-1.59, 0.04, 12.5, 12.6, 12.6], "optB88-vdW": [-1.53, 0.07, 12.2, 12.3, 12.3], "RPBE": [-1.63, 0.05, 12.3, 12.4, 12.5], "bonds_at_the_saddle": "C–C 1.70 Å", "log10_prefactor": 12.9}, {"step": "C2H2* + O* → CHCHO*", "times": "7/2", "rev-vdW-DF2": [0.42, 1.32, -1.3, 1.1, 2.9], "r²SCAN+rVV10": [0.38, 1.36, -1.8, 0.8, 2.6], "optB88-vdW": [0.41, 1.33, -1.4, 1.1, 2.8], "RPBE": [0.44, 1.35, -1.7, 0.8, 2.6], "bonds_at_the_saddle": "C–O 1.91 Å", "log10_prefactor": 12.7}, {"step": "CHCHO* → HCO* + CH*", "times": "7/2", "rev-vdW-DF2": [-0.62, 1.0, 3.1, 4.8, 6.1], "r²SCAN+rVV10": [-0.67, 1.11, 1.9, 3.9, 5.3], "optB88-vdW": [1.01, 3.0, 4.8, 6.1], "RPBE": [-0.6, 0.88, 4.4, 5.9, 7.0], "bonds_at_the_saddle": "C–C 1.88 Å", "log10_prefactor": 13.7}, {"step": "HCO* → CO* + H*", "times": "7", "rev-vdW-DF2": [-0.87, 0.71, 7.1, 8.4, 9.3], "r²SCAN+rVV10": [-0.95, 0.84, 5.7, 7.2, 8.3], "optB88-vdW": [-0.91, 0.65, 7.7, 8.9, 9.7], "RPBE": [-1.19, 0.41, 10.3, 11.0, 11.5], "bonds_at_the_saddle": "C–H 1.17 Å", "log10_prefactor": 14.6}, {"step": "CH* + O* → HCO*", "times": "7/2", "rev-vdW-DF2": [0.26, 0.91, 2.9, 4.6, 5.8], "r²SCAN+rVV10": [0.32, 1.0, 1.9, 3.8, 5.1], "optB88-vdW": [0.23, 0.84, 3.7, 5.2, 6.3], "RPBE": [0.28, 0.93, 2.7, 4.4, 5.7], "bonds_at_the_saddle": "C–O 1.99 Å", "log10_prefactor": 12.6}, {"step": "C* + O* → CO*", "times": "3", "rev-vdW-DF2": [-0.7, 1.42, -2.4, 0.2, 2.1], "r²SCAN+rVV10": [-0.64, 1.54, -3.7, -0.9, 1.2], "optB88-vdW": [-0.81, 1.34, -1.6, 0.9, 2.7], "RPBE": [-1.04, 1.44, -2.6, 0.1, 2.0], "bonds_at_the_saddle": "C–O 2.00 Å", "log10_prefactor": 12.7}, {"step": "CO* + O* → CO2*", "times": "15", "rev-vdW-DF2": [0.86, 0.95, 2.3, 4.0, 5.2], "r²SCAN+rVV10": [0.84, 1.04, 1.4, 3.3, 4.6], "optB88-vdW": [0.95, 1.0, 1.4, 3.2, 4.5], "RPBE": [1.14, 1.14, -0.6, 1.6, 3.1], "bonds_at_the_saddle": "C–O 1.71 Å", "log10_prefactor": 12.4}, {"step": "CO2* → CO2(g)", "times": "15", "rev-vdW-DF2": [0.3, 0.3, 13.0, 13.1, 13.1], "r²SCAN+rVV10": [0.59, 0.59, 10.5, 11.6, 12.3], "optB88-vdW": [0.24, 0.24, 13.0, 13.1, 13.1], "RPBE": [-0.64, 0.0, 13.0, 13.1, 13.1], "log10_prefactor": 15.7}, {"step": "H* + O* → OH*", "times": "7", "rev-vdW-DF2": [-0.02, 0.82, 5.0, 6.5, 7.5], "r²SCAN+rVV10": [-0.02, 0.93, 3.8, 5.5, 6.7], "optB88-vdW": [-0.04, 0.86, 4.6, 6.1, 7.2], "RPBE": [-0.07, 0.84, 4.8, 6.2, 7.3], "bonds_at_the_saddle": "O–H 1.40 Å", "log10_prefactor": 13.6}, {"step": "2 OH* → H2O* + O*", "times": "7/2", "rev-vdW-DF2": [0.47, 0.47, 9.8, 10.8, 11.4], "r²SCAN+rVV10": [0.59, 0.59, 8.5, 9.7, 10.6], "optB88-vdW": [0.47, 0.47, 9.8, 10.8, 11.3], "RPBE": [0.35, 0.35, 10.9, 11.2, 11.5], "bonds_at_the_saddle": "O–H 1.22 Å, H–O 1.22 Å", "log10_prefactor": 14.9}, {"step": "H2O* → H2O(g)", "times": "7/2", "rev-vdW-DF2": [0.56, 0.56, 9.5, 10.3, 10.9], "r²SCAN+rVV10": [0.72, 0.72, 7.8, 9.0, 9.7], "optB88-vdW": [0.56, 0.56, 9.5, 10.3, 10.9], "RPBE": [0.14, 0.14, 13.0, 13.1, 13.1], "log10_prefactor": 15.3}]}, {"dose": "H2", "sum": "7 H2(g) + 7 O* → 7 H2O(g)", "steps": [{"step": "H2(g) → H2*", "times": "7", "rev-vdW-DF2": [-0.05, 0.0, 5.8, 5.7, 5.7], "r²SCAN+rVV10": [-0.07, 0.0, 5.8, 5.7, 5.7], "optB88-vdW": [-0.06, 0.0, 5.8, 5.7, 5.7], "RPBE": [0.03, 0.03, 5.8, 5.7, 5.7]}, {"step": "H2* → 2 H*, with no saddle by assumption", "times": "7", "note": "Many starts of H2* fell apart as they relaxed on the learned potential PET-MAD, so the simulation lets it split and rejoin with no saddle, beside any path that has one. DFT didn't test that.", "reaction_energy_eV": {"rev-vdW-DF2": -1.24, "r²SCAN+rVV10": -1.51, "optB88-vdW": -1.13, "RPBE": -1.04}}, {"step": "H* + O* → OH*", "times": "14", "values": "as above"}, {"step": "2 OH* → H2O* + O*", "times": "7", "values": "as above"}, {"step": "H2O* → H2O(g)", "times": "7", "values": "as above"}]}]}, "competing_reactions": {"fastest_steps_of_each_reactant_and_ligand": {"Ir(EtCp)(cod)*": [{"step": "Ir(EtCp)(cod)* → Ir(cod)* + (EtCp)*", "values": "as above"}, {"step": "Ir(EtCp)(cod)* → Ir(cyclo[C(CH2CH2)CHCHCHCH])(cod)* + H*", "rev-vdW-DF2": [-3.37, 8.7, 9.4, 9.9], "r²SCAN+rVV10": [-3.81, 0.41, 9.9, 10.4, 10.7], "optB88-vdW": [-3.16, 0.68, 6.9, 7.9, 8.7], "RPBE": [-1.9, 0.83, 5.3, 6.6, 7.5], "bonds_at_the_saddle": "C–H 1.44 Å", "log10_prefactor": 13.9}, {"step": "Ir(EtCp)(cod)* → Ir(cyclo[CH2CH2CHCHCH2CHCHCH])(EtCp)* + H*", "rev-vdW-DF2": [-3.32, 8.4, 9.2, 9.8], "r²SCAN+rVV10": [-3.85, 0.46, 9.3, 9.9, 10.4], "optB88-vdW": [-3.06, 0.57, 8.2, 9.0, 9.6], "RPBE": [-1.67, 0.75, 6.3, 7.4, 8.2], "bonds_at_the_saddle": "C–H 1.41 Å", "log10_prefactor": 14.0}, {"step": "Ir(EtCp)(cod)* → Ir(EtCp)(cod)(g)", "rev-vdW-DF2": [1.81, 1.81, -0.9, 2.5, 4.7], "r²SCAN+rVV10": [2.23, 2.23, -5.4, -1.3, 1.6], "optB88-vdW": [1.83, 1.83, -1.1, 2.2, 4.5], "RPBE": [-0.14, 0.0, 13.0, 13.1, 13.1], "log10_prefactor": 18.3}], "O2*": [{"step": "O2* → 2 O*", "rev-vdW-DF2": [-2.23, 0.08, 12.4, 12.5, 12.6], "r²SCAN+rVV10": [-2.42, 0.14, 11.7, 11.9, 12.1], "optB88-vdW": [-2.26, 0.06, 12.6, 12.7, 12.8], "RPBE": [-2.06, 0.08, 12.3, 12.5, 12.6], "bonds_at_the_saddle": "O–O 1.61 Å", "log10_prefactor": 13.2}, {"step": "O2* → O2(g)", "rev-vdW-DF2": [2.0, 2.0, -4.0, -0.4, 2.1], "r²SCAN+rVV10": [1.94, 1.94, -3.5, 0.0, 2.5], "optB88-vdW": [2.02, 2.02, -4.3, -0.6, 1.9], "RPBE": [1.32, 1.32, 3.2, 5.5, 7.1], "log10_prefactor": 17.1}], "H2*": [{"step": "H2* → 2 H*, with no saddle by assumption", "values": "as above"}, {"step": "H2* → H2(g)", "values": "as above"}], "(EtCp)*": [{"step": "(EtCp)* → cyclo[C(CH2CH2)CHCHCHCH]* + H*", "values": "as above"}, {"step": "(EtCp)* + O* → cyclo[C(CH2CH2)CHCHCHCH]* + OH*", "rev-vdW-DF2": [-0.51, 0.9, 3.7, 5.1, 6.1], "r²SCAN+rVV10": [-0.65, 0.86, 4.1, 5.4, 6.3], "optB88-vdW": [-0.43, 1.01, 2.5, 4.1, 5.2], "RPBE": [-0.17, 1.31, -0.6, 1.5, 3.0], "bonds_at_the_saddle": "C–H 1.37 Å, H–O 1.34 Å", "log10_prefactor": 13.0}], "cod*": [{"step": "cod* → cyclo[CH2CH2CHCHCH2CHCHCH]* + H*", "rev-vdW-DF2": [-0.71, 0.35, 9.4, 10.0, 10.4], "r²SCAN+rVV10": [-0.87, 0.33, 9.7, 10.2, 10.6], "optB88-vdW": [-0.64, 0.4, 8.9, 9.6, 10.0], "RPBE": [-0.58, 0.43, 8.6, 9.3, 9.8], "bonds_at_the_saddle": "C–H 1.18 Å", "log10_prefactor": 13.1}, {"step": "cod* → cyclo[CCH2CH2CHCHCH2CH2CH]* + H*", "rev-vdW-DF2": [-0.25, 0.53, 9.2, 9.9, 10.5], "r²SCAN+rVV10": [-0.43, 0.51, 9.4, 10.1, 10.6], "optB88-vdW": [-0.1, 0.6, 8.5, 9.3, 9.9], "RPBE": [-0.06, 0.6, 8.5, 9.4, 10.0], "bonds_at_the_saddle": "C–H 1.51 Å", "log10_prefactor": 14.6}, {"step": "cod* + O* → cyclo[CCH2CH2CHCHCH2CH2CH]* + OH*", "rev-vdW-DF2": [-0.27, 0.75, 6.1, 7.2, 8.1], "r²SCAN+rVV10": [-0.45, 0.76, 5.9, 7.1, 8.0], "optB88-vdW": [-0.14, 0.81, 5.4, 6.7, 7.6], "RPBE": [-0.13, 0.86, 4.9, 6.3, 7.2], "bonds_at_the_saddle": "C–H 1.37 Å, H–O 1.25 Å", "log10_prefactor": 13.8}, {"step": "cod* → cod(g)", "rev-vdW-DF2": [2.84, 2.84, -11.4, -6.1, -2.4], "r²SCAN+rVV10": [3.3, 3.3, -16.3, -10.1, -5.8], "optB88-vdW": [2.72, 2.72, -10.1, -5.0, -1.5], "RPBE": [0.82, 0.82, 10.1, 11.7, 12.7], "log10_prefactor": 18.9}]}, "the_precursor_alone": {"about": "One dose and purge of the precursor on the clean face at 400 °C, in rev-vdW-DF2's simulation.", "gases_given_off_less_taken_up_per_nm2": {"H2(g)": 8.3, "Ir(EtCp)(cod)(g)": -1.2}, "left_on_each_nm2": {"C*": 1.5, "CCHCHCC*": 1.0, "CCHCHCCCHCHC*": 0.79, "CHCCHCHC*": 0.51, "CCHCHC*": 0.43}, "one_of_its_routes": "Ir(EtCp)(cod)(g) → Ir(s) + CCHCHCCCHCHC* + CHCCHCHC* + 1/2 CCHCHC* + 13/2 H2(g)", "steps": [{"step": "Ir(EtCp)(cod)(g) → Ir(EtCp)(cod)*", "values": "as above"}, {"step": "Ir(EtCp)(cod)* → Ir(cod)* + (EtCp)*", "values": "as above"}, {"step": "Ir(cod)* → Ir(cyclo[CCH2CH2CHCHCH2CH2CH])* + H*", "values": "as above"}, {"step": "Ir(cyclo[CCH2CH2CHCHCH2CH2CH])* → Ir* + cyclo[CCH2CH2CHCHCH2CH2CH]*", "values": "as above"}, {"step": "cyclo[CCH2CH2CHCHCH2CH2CH]* → cyclo[CCCH2CH2CHCHCH2CH2]* + H*", "values": "as above"}, {"step": "cyclo[CCCH2CH2CHCHCH2CH2]* → cyclo[CCCH2CH2CCHCH2CH2]* + H*", "values": "as above"}, {"step": "cyclo[CCCH2CH2CCHCH2CH2]* → cyclo[CCCH2CH2CCCH2CH2]* + H*", "values": "as above"}, {"step": "cyclo[CCCH2CH2CCCH2CH2]* → cyclo[CCCH2CH2CCCH2CH]* + H*", "values": "as above"}, {"step": "cyclo[CCCH2CH2CCCH2CH]* → cyclo[CCCH2CH2CCCHCH]* + H*", "values": "as above"}, {"step": "cyclo[CCCH2CH2CCCHCH]* → cyclo[CCCH2CHCCCHCH]* + H*", "values": "as above"}, {"step": "(EtCp)* → cyclo[C(CH2CH2)CHCHCHCH]* + H*", "values": "as above"}, {"step": "cyclo[C(CH2CH2)CHCHCHCH]* → cyclo[C(CH2CH)CHCHCHCH]* + H*", "values": "as above"}, {"step": "cyclo[CCCH2CHCCCHCH]* → CCH2CHCCCHCHC*", "values": "as above"}, {"step": "cyclo[C(CH2CH)CHCHCHCH]* → cyclo[C(CH2C)CHCHCHCH]* + H*", "values": "as above"}, {"step": "cyclo[C(CH2C)CHCHCHCH]* → CHCHCHCHCCH2C*", "values": "as above"}, {"step": "CCH2CHCCCHCHC* → CCHCHCCCHCHC* + H*", "values": "as above"}, {"step": "CHCHCHCHCCH2C* → CHCCHCHCCH2C* + H*", "values": "as above"}, {"step": "CHCCHCHCCH2C* → CHCCHCHC* + CH2C*", "rev-vdW-DF2": [0.19, 1.16, 2.2, 4.3, 5.7], "r²SCAN+rVV10": [0.15, 1.24, 1.4, 3.6, 5.2], "optB88-vdW": [0.26, 1.11, 2.8, 4.7, 6.1], "RPBE": [0.14, 1.1, 2.9, 4.8, 6.2], "bonds_at_the_saddle": "C–C 2.50 Å", "log10_prefactor": 14.5}, {"step": "CH2C* → CHC* + H*", "values": "as above"}, {"step": "2 CHC* → CCHCHC*", "times": "1/2", "values": "as above"}, {"step": "2 H* → H2*, with no saddle by assumption", "times": "13/2", "values": "as above"}, {"step": "H2* → H2(g)", "times": "13/2", "values": "as above"}, {"step": "Ir* → Ir(s)", "values": "as above"}]}, "by_thermodynamics": {"about": "Each reactant's most favourable overall reaction by itself or with the film, whatever its rate, among the calculated solids and this network's gases, by rev-vdW-DF2's free energy at 300 °C.", "Ir(EtCp)(cod)": {"reaction": "Ir(EtCp)(cod)(g) → Ir(s) + 39/4 C(s) + 21/4 CH4(g)", "electronic energy, and free energy at 200, 300 and 400 °C with each gas at 1 bar, in eV": {"rev-vdW-DF2": [-5.79, -8.85, -9.42, -9.96], "r²SCAN+rVV10": [-5.97, -9.03, -9.59, -10.14], "optB88-vdW": [-5.98, -9.04, -9.61, -10.15], "RPBE": [-5.19, -8.25, -8.82, -9.37]}, "agreement": "The functionals agree on the sign at 300 °C, where they differ by up to 0.79 eV, or 8% of its mean size."}, "O2": {"reaction": "Ir(s) + O2(g) → IrO2(s)", "electronic energy, and free energy at 200, 300 and 400 °C with each gas at 1 bar, in eV": {"rev-vdW-DF2": [-2.81, -1.81, -1.61, -1.41], "r²SCAN+rVV10": [-2.98, -1.98, -1.78, -1.58], "optB88-vdW": [-3.06, -2.06, -1.87, -1.67], "RPBE": [-1.8, -0.8, -0.61, -0.41]}, "agreement": "The functionals agree on the sign at 300 °C, where they differ by up to 1.26 eV, or 86% of its mean size."}, "H2": "none"}, "decomposition_in_the_gas": {"method": "Single points in Gaussian bases in our DFT code, on PBE0-D3(BJ) structures, for the single steps that a search with the learned potential OrbMol-v2 found likeliest. Saddles have transition-state theory's rates, and bonds that break without one a ceiling, from rejoining at every collision. The rates are for 10 Pa of the vapour in 100 Pa of N2, and are forward ones alone, so less is lost where the products rejoin. Surfaces, chains and routes of several steps aren't counted, and can be far faster. Against 5 measured rates of silanes' and aluminium alkyls' eliminations at high pressure, the rates were off by a mean factor of 18.1 in ωB97M-V, 19.8 in PBE0-D3(BJ) and 86.0 in r²SCAN-D4. As free-energy barriers, in ωB97M-V, 8 differences between them of over 0.2 eV (0.68 on average) were 29% off, and 100% had the right sign. So ωB97M-V missed our pass mark (tenfold, with differences under 50% off and 85% right in sign). No transition metal's rate was checked, nor the slowing at low pressure. These rates aren't in the simulation.", "Ir(EtCp)(cod)": {"fastest_at_400_°C": "Ir(EtCp)(cod) → Ir(cyclo[C(CH2)CHCHCHCH])(cod) + CH3", "doubts": ["A cyclic diene can pass its hydrogens to the metal and on to another ligand, or lose them as H2, in several steps, which the total lacks."], "log10 of a ceiling on the calculated channels' forward rate per second at 200, 300 and 400 °C": {"ωB97M-V": [-18.6, -12.0, -7.3], "PBE0-D3(BJ)": [-16.9, -10.6, -6.1], "r²SCAN-D4": [-13.4, -7.7, -3.7], "ωB97M(2)": [-18.9, -12.2, -7.5]}}, "O2": {"fastest_at_400_°C": "O2 → 2 O", "log10 of a ceiling on the calculated channels' forward rate per second at 200, 300 and 400 °C": {"ωB97M-V": [-48.3, -38.7, -32.0], "PBE0-D3(BJ)": [-49.1, -39.4, -32.5], "r²SCAN-D4": [-51.4, -41.2, -34.1], "ωB97M(2)": [-47.9, -38.4, -31.7], "CCSD(T)": [-45.8, -36.6, -30.2]}}, "H2": {"fastest_at_400_°C": "H2 → 2 H", "log10 of a ceiling on the calculated channels' forward rate per second at 200, 300 and 400 °C": {"ωB97M-V": [-39.8, -31.6, -25.8], "PBE0-D3(BJ)": [-38.0, -30.1, -24.5], "r²SCAN-D4": [-39.4, -31.3, -25.6], "ωB97M(2)": [-39.8, -31.6, -25.8], "CCSD(T)": [-40.2, -31.9, -26.1]}}}}, "simulated_growth": {"about": "Simulated every 25 °C. Growth is the metal's atoms a nm² in the last cycle, and counts from 0.15. It's unlimited, as in chemical vapour deposition, if it's over 30 or if a dose of the precursor by itself still deposits over a quarter as much after 200 to 1,900 s of it, on the shared steps, which lack any traps or routes that this cycle's add. That deposit may then still be changing, by tenfold or more. What one reactant deposits otherwise is named at about that share, and etching is a net loss of the metal. Such rates assume an endless supply of gas. Self-limited growth needn't be saturated, since the cycle may clear the residues that stop a reactant by itself. A window is where growth is self-limited, the metal's share of the deposit is within 9 at.% of the film's, the precursor doesn't go on depositing with its residues, and no foreign solid is named. One is named only if it's favoured at the end of every dose (in unlimited growth, of the precursor's), among the elements and the incomplete set of compounds, nearly all binary, that were calculated. The face also has to hold over one atom a nm² of each of its foreign elements, even if only in whole ligands, so a solid may be favoured within a window too. Of several, the one that gains most for each of its atoms is named, though another may be more stable. Where the cycles swing, and no solid passes that test in all of them, one that passes it in over half of them is named. Wherever growth passed those tests as self-limited, up to five cycles were also run with the precursor's dose 100 times as long, and likewise with that of any co-reactant with Al or Zn. The precursor's part of a deposit is its metal, and that co-reactant's is all the rest. Unless that part was then under 4.5 atoms a nm², or under 7.5 times the usual growth, whole runs followed with the dose 10 and 100 times as long, and one that swings gives its mean. A rise from one length to the next is steep if each usual dose's length adds over 0.15 atoms a nm², and over a quarter of the usual growth. Growth doesn't count as self-limited where that part passes 45 atoms a nm² (80 for the precursor on a metal, with a co-reactant of Si or B, or with one of Al or Zn where the precursor alone deposits under 0.15) with or after a steep rise, even if it then levels off. Where the hundredfold dose gave under 45, but over 13.5 and over 22.5 times the usual growth, a dose 1,000 times as long was run too, which counts only if its own rise is steep. All those runs start from the clean face, which a longer dose can poison sooner, so a rise can be missed. The amounts are given up to 400 °C, and not for the further runs. All four functionals put every checked deposition from a halide, a carbonyl or RuO4 too far uphill, by about half of its enthalpy's mean size, so a lack of growth, or etching, may be false even where they agree.", "doubt": "The precursor's carbon has no sink in the model's main runs, so any that stays shuts the face, and limits the growth by assumption. A lack of deposition by the precursor alone, or a window's upper end, is therefore no sign that it's stable. In the other limit, if its carbon can also become graphite with no barrier, which may be too easy, the precursor alone first goes on depositing at 325 °C in rev-vdW-DF2. Only bare C atoms and chains become graphite, so any other fragments can jam the face, and delay that by over 100 K. IrO2 or IrO3 leaves as fast as its vapour pressure in the model allows at 325 to 650 °C in rev-vdW-DF2; 500 to 650 °C in r²SCAN+rVV10; 350 to 650 °C in optB88-vdW. That rate is an upper bound, and the pressure can be several powers of ten off, so any etching, onset or end of growth there is unsure. Up to 400 °C the film is etched as IrO3 in only some functionals (375 to 400 °C in rev-vdW-DF2; 400 °C in optB88-vdW; 50 to 400 °C in RPBE), so that may be their error. At 50 °C that gas's vapour pressure is about 1e-21 Pa in rev-vdW-DF2, 1e-30 Pa in r²SCAN+rVV10, 1e-22 Pa in optB88-vdW and 1e2 Pa in RPBE.", "rev-vdW-DF2": {"outcomes": {"50 °C": "no growth of Ir", "75 to 100 °C": "no growth of Ir, with solid C favoured", "125 to 175 °C": "no growth of Ir", "200 to 350 °C": "self-limited growth", "375 to 650 °C": "etching"}, "°C": [100, 150, 200, 250, 300, 350, 400], "Ir in a cycle": [0, 0, 0.16, 1.5, 1.4, 0.93, -5.5], "Ir from the precursor alone, with no sink for its carbon": [0, 0, 0, 0, 0, 0, 0], "Ir from the precursor alone, if its residues can form solids, and its carbon graphite, with no barrier": [0, 0, 0, 0, 0.019, 6.0, 58], "where_the_layer_swings_from_cycle_to_cycle_so_that_the_last_ones'_mean_is_given": "225 °C", "C left in broken ligands by its first dose": [20, 23, 23, 22, 22, 20, 17], "at_175_°C_where_the_cycles_give_no_growth": {"left_on_each_nm2": {"CCHCHCCCHCHC*": 2.0, "CCHCHCC*": 1.1, "H*": 0.42, "CHCHCCCHCHC*": 0.3}, "most_limiting_step": "The face is still slowly filling with C, of which the doses remove less than they bring."}}, "r²SCAN+rVV10": {"outcomes": {"50 °C": "no growth of Ir", "75 to 100 °C": "no growth of Ir, with solid C favoured", "125 to 225 °C": "no growth of Ir", "250 to 550 °C": "self-limited growth", "575 to 650 °C": "etching"}, "°C": [100, 150, 200, 250, 300, 350, 400], "Ir in a cycle": [0, 0, 0, 0.94, 1.6, 1.5, 1.4], "Ir from the precursor alone, with no sink for its carbon": [0, 0, 0, 0, 0, 0, 0], "Ir from the precursor alone, if its residues can form solids, and its carbon graphite, with no barrier": [0, 0, 0, 0, 0, 0.46, 2.9], "C left in broken ligands by its first dose": [24, 25, 25, 25, 23, 22, 21], "at_225_°C_where_the_cycles_give_no_growth": {"left_on_each_nm2": {"H*": 4.6, "CCHCHCCCHCHC*": 1.8, "CCHCHCC*": 1.4, "CHCHCCCHCHC*": 0.24}, "most_limiting_step": "The face is still slowly filling with C, of which the doses remove less than they bring."}}, "optB88-vdW": {"outcomes": {"50 °C": "no growth of Ir", "75 to 100 °C": "no growth of Ir, with solid C favoured", "125 to 200 °C": "no growth of Ir", "225 to 375 °C": "self-limited growth", "400 to 650 °C": "etching"}, "°C": [100, 150, 200, 250, 300, 350, 400], "Ir in a cycle": [0, 0.006, 0.047, 1.4, 1.4, 1.3, -0.81], "Ir from the precursor alone, with no sink for its carbon": [0, 0, 0, 0, 0, 0, 0], "Ir from the precursor alone, if its residues can form solids, and its carbon graphite, with no barrier": [0, 0, 0, 0, 0.026, 3.2, 56], "C left in broken ligands by its first dose": [19, 22, 22, 22, 22, 21, 20], "at_200_°C_where_the_cycles_give_no_growth": {"left_on_each_nm2": {"CCHCHCC*": 2.5, "CCHCHCCCHCHC*": 0.44, "CHCHCCCHCHC*": 0.28, "C*": 0.052}, "most_limiting_step": "CCHCHCCCHCHC* → CHCHCCCHCHC* + C*, in the dose and purge of O2. Its barrier on the bare face is 1.48 eV. Made ten times faster both ways, it raises the growth a few cycles later from 0.047 to 0.53, the most of 56 tried that pile up no residue. Over the last 20 of 200 more cycles the mean growth is 0.55 with that haste, and 0.047 without."}}, "RPBE": {"outcomes": {"50 to 650 °C": "etching"}, "°C": [100, 150, 200, 250, 300, 350, 400], "Ir in a cycle": [-20000, -13000000, -12000000, -10000000, -8800000, -7600000, -6500000], "Ir from the precursor alone, with no sink for its carbon": [0, 0, 0, 0, 0, 0, 0], "Ir from the precursor alone, if its residues can form solids, and its carbon graphite, with no barrier": [0, 0, 0, 0, 0, 0, 0], "C left in broken ligands by its first dose": [0, 0, 0, 0, 0, 0, 0.0069]}, "rev-vdW-DF2, if every adsorbate crowds every other": {"50 to 100 °C": "no growth of Ir", "125 to 225 °C": "no growth of Ir, with solid C favoured", "250 to 350 °C": "self-limited growth", "375 to 650 °C": "etching"}}, "one_simulated_cycle": {"about": "Cycle 3 of rev-vdW-DF2's simulation at 275 °C, on each nm². Only the largest amounts are given.", "doses": [{"dose": "Ir(EtCp)(cod)", "gases_given_off_less_taken_up": {"H2(g)": 9.9, "Ir(EtCp)(cod)(g)": -1.5}, "left_after_its_purge": {"CCHCHCCCHCHC*": 1.5, "CCHCHC*": 0.67, "CCHCHCC*": 0.66, "CHCCHCHC*": 0.64, "CHCHCCCHCHC*": 0.076, "CCH2CCHCHCC*": 0.07}}, {"dose": "O2", "gases_given_off_less_taken_up": {"O2(g)": -31, "CO2(g)": 22, "H2O(g)": 5.5}, "left_after_its_purge": {"O*": 13}}, {"dose": "H2", "gases_given_off_less_taken_up": {"H2(g)": -13, "H2O(g)": 13}, "left_after_its_purge": {}}]}, "simulated_window_up_to_400_°C": {"rev-vdW-DF2": "200 to 350 °C", "r²SCAN+rVV10": "250 to 400 °C", "optB88-vdW": "225 to 375 °C", "RPBE": "none", "agreement": "The functionals disagree on whether there is one.", "rev-vdW-DF2, if every adsorbate crowds every other": "250 to 350 °C", "rev-vdW-DF2, if the steps whose tops weren't found have no barrier": "200 to 350 °C", "what the precursor's own deposition leaves of each window if its carbon can also become graphite with no barrier": {"rev-vdW-DF2": "200 to 300 °C", "r²SCAN+rVV10": "250 to 325 °C", "optB88-vdW": "225 to 300 °C"}, "caveat": "Within rev-vdW-DF2's window, a long dose of the precursor by itself favours solid C. It might go on decomposing on that solid, which the model can't show, so a real window may end far lower.", "solids_within_a_cycle": "At 275 °C rev-vdW-DF2 favours solid C after Ir(EtCp)(cod), by 0.84 eV an atom; and IrO2 after O2, by 0.44 eV an atom. The model keeps such atoms on top, for another dose to remove, so a real film may be less pure, or that solid."}}